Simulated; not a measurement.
{"formula": "RbV2Br6", "space_group": "C2/m", "property": "Bader charges", "method": {"name": "r²SCAN+U+rVV10 (U = 1 eV on V), with Bader's analysis of the density", "program": "our DFT code", "known_error": "In our tests on over 100 crystals, our DFT code's and VASP's mean charges of an element differed by 0.01 e in the median, and by about 0.3 e at most, in perchlorates, where our DFT code's match a calculation with all the electrons."}, "notes": ["A Bader charge is not an oxidation state: in a salt it's usually smaller, and in an alloy it also counts how the atoms share the space.", "Our own script averages the atoms' charges, and gives any maximum of the density on a bond between two like atoms of a non-metal or metalloid to those atoms.", "Electrons between the atoms, as in an electride, count as an atom's unless the density has a maximum there.", "The remaining notes are on the crystal's structure and ground state.", "r²SCAN+U+rVV10 can choose the wrong magnetic order, or give one to a crystal that really has none.", "With a U, an order of the d orbitals can distort a crystal far more than it really does."], "caution": "The crystal's structure or ground state is in some doubt; see the notes after the results.", "values": {"mean_charges_e": {"Rb": 0.87, "V": 1.51, "Br": -0.65}, "mean_basin_volumes_Å3": {"Rb": 29.2, "V": 11.1, "Br": 36.9}}, "structure": {"cell": {"a": 6.68, "b": 11.587, "c": 7.568, "beta": 90.44}, "sites": [["Rb", "2a", 0, 0, 0], ["V", "4h", 0, 0.3329, 0.5], ["Br", "4i", 0.373, 0, 0.3018], ["Br", "8j", 0.183, 0.1827, 0.6947]], "relaxed_in": "r²SCAN+U+rVV10 (U = 1 eV on V)", "starting_structure": "a calculated one from the Alexandria database"}, "ground_state": {"method": "r²SCAN+U+rVV10", "program": "our DFT code", "energy_above_hull_meV_per_atom": 43, "magnetic_order": "ferromagnetic", "kind_of_order_is_decided_in_this_method": false}, "notes_on_the_results": {"notes": ["The basins leave out 7% of the cell, where the density is under 0.001 electrons per bohr³.", "The remaining notes are on the crystal's structure and ground state.", "The crystal's structure is within 0.1 Å of space group P-31m.", "The crystal's relaxation began in space group P-31m with 9 atoms in the primitive cell, and didn't keep that symmetry.", "The magnetic order is undecided, since the lowest states are too close to rank with confidence.", "The crystal comes out as a metal with its U, which suits insulators: a U favours moments, and an order of charges or orbitals that would open a gap can be missed."]}, "run_times": {"this_property": ["Our DFT code, r²SCAN+U+rVV10 single point with Bader charges (9 atoms, 360 k-points, spin-polarised): 59 s on 16 vCPUs (Intel Xeon)."]}}